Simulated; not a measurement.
{"formula": "C13H14O6", "space_group": "P-1", "property": "refractive index and optical absorption", "method": {"name": "r²SCAN+rVV10 by independent particles, moved to HSE06's gap, without excitons, local fields, phonons or spin–orbit coupling", "program": "dft", "known_error": "In our tests on three crystals of molecules or rare-gas atoms the refractive index was 6 to 9% too high, partly because their relaxed cells are denser than the measured ones."}, "notes": ["Local fields, which are strong in a molecule or a molecular ion, would lower the index most along its bonds, and can halve the birefringence, though they hardly changed a carbonate's.", "The onsets rest on HSE06's gap, which is too narrow in such crystals, and leave out excitons, which lower a real edge and so take back much of that error, or reverse it. In our two tests, that gap lay 0.3 and 0.4 eV above the measured edge of absorption.", "Coordinates of k are in the reciprocal axes of the conventional cell.", "The remaining notes are on the crystal's structure and ground state.", "In a crystal of molecules, the gap in r²SCAN+rVV10 was typically 35 to 45% narrower than by G₀W₀ in our tests."], "values": {"refractive_index_at_long_wavelengths": 1.7, "electronic_permittivity": 2.88, "refractive_index_at_589_nm": 1.74, "refractive_index_at_589_nm_by_polarisation": {"at 46° from a": 1.49, "at 41° from b": 1.85, "at 44° from a": 1.85}, "birefringence_at_long_wavelengths": 0.325, "birefringence_at_589_nm": 0.366, "abbe_number": 24, "onset_of_direct_absorption_at_1_per_μm_eV": 4.43, "onset_above_band_gap_eV": 0.04, "onset_of_direct_absorption_at_10_per_μm_eV": 4.59, "direct_absorption_at_589_nm_per_μm": 0, "efficiency_of_an_ideal_solar_cell_0.5_μm_thick_by_direct_absorption_percent": 0.0}, "structure": {"cell": {"a": 4.568, "b": 9.524, "c": 13.992, "alpha": 87.2, "beta": 86.18, "gamma": 79.38}, "sites": [["C", "2i", 0.0416, 0.0199, 0.1655], ["C", "2i", 0.0508, 0.3348, 0.9264], ["C", "2i", 0.0665, 0.6776, 0.4755], ["C", "2i", 0.0781, 0.902, 0.1077], ["C", "2i", 0.0821, 0.207, 0.8679], ["C", "2i", 0.1591, 0.8211, 0.4619], ["C", "2i", 0.1544, 0.9708, 0.7535], ["C", "2i", 0.2209, 0.1325, 0.1381], ["C", "2i", 0.2773, 0.1979, 0.7868], ["C", "2i", 0.2929, 0.4451, 0.2647], ["C", "2i", 0.3153, 0.0796, 0.7298], ["C", "2i", 0.3582, 0.3461, 0.1823], ["C", "2i", 0.4682, 0.9364, 0.3548], ["H", "2i", 0.0296, 0.0933, 0.5509], ["H", "2i", 0.0422, 0.348, 0.5869], ["H", "2i", 0.0913, 0.3197, 0.4623], ["H", "2i", 0.0544, 0.4881, 0.2734], ["H", "2i", 0.1665, 0.5672, 0.9672], ["H", "2i", 0.1825, 0.8797, 0.7083], ["H", "2i", 0.2329, 0.8958, 0.0453], ["H", "2i", 0.2579, 0.5929, 0.4881], ["H", "2i", 0.2699, 0.8487, 0.5233], ["H", "2i", 0.3011, 0.3999, 0.1137], ["H", "2i", 0.3658, 0.3892, 0.3313], ["H", "2i", 0.4117, 0.5339, 0.2509], ["H", "2i", 0.4024, 0.2825, 0.7694], ["H", "2i", 0.4077, 0.7051, 0.8246], ["O", "2i", 0.1526, 0.6587, 0.0026], ["O", "2i", 0.1784, 0.2363, 0.2014], ["O", "2i", 0.2029, 0.4282, 0.9072], ["O", "2i", 0.3699, 0.815, 0.3791], ["O", "2i", 0.3885, 0.1302, 0.0672], ["O", "2i", 0.389, 0.0471, 0.3964]], "relaxed_in": "r²SCAN+rVV10", "starting_structure": "a measured one from the Crystallography Open Database"}, "ground_state": {"method": "r²SCAN+rVV10", "program": "dft", "energy_above_hull_meV_per_atom": 177, "magnetic_order": "none"}, "notes_on_the_results": {"notes": ["Every transition is moved up by 0.82 eV, which makes the least direct gap 4.41 eV, as in HSE06. That is also its band gap, to within 0.02 eV.", "The transition across r²SCAN+rVV10's least direct gap, at the zone-boundary point k = (0.5, 0.5, 0), is forbidden or nearly so: its Kane energy 2|p|²/m is under 0.01 eV. The first transition at that point whose mean Kane energy is 1 eV or more lies 0.05 eV higher.", "Some polarisation reaches 1 per μm at 4.42 eV, and at 4.74 eV all of them do, a spread of 0.32 eV. The first polarisation lies at 34° from a and the last at 51° from c, 89° apart.", "Up to 11 eV, the mean ε₂, smoothed by 0.1 eV, has a peak of 4.4 at 5.2 eV.", "The remaining notes are on the crystal's structure and ground state.", "Its volume ends 6% smaller than in the measured structure from which it began. The calculation leaves out thermal and zero-point expansion."]}, "run_times": {"this_property": ["HSE06 single point with band energies (66 atoms, 8 k-points, bands at 5 k-points): 16 s on 16 vCPUs (AMD EPYC).", "r²SCAN+rVV10 single point with independent-particle optics (66 atoms, 30 k-points, 253 bands, k·p interpolation between the k-points): 26 s on 16 vCPUs (AMD EPYC).", "r²SCAN+rVV10 single point with independent-particle optics (66 atoms, 30 k-points, 1 k-point for the optics, 97 empty bands): 74 s on 16 vCPUs (Intel Xeon).", "Together these used 31 vCPU-minutes."]}}